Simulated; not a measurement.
{"material": "amorphous Ge₂₂Sb₁₄Sn₅Se₅₉", "family": "infrared chalcogenide glasses", "design": {"base": "Se", "second": "Ge", "second_percent": 22, "third": "Sn", "third_percent": 5, "fourth": "Sb", "fourth_percent": 14}, "nominal_atomic_percent": {"Ge": 22.0, "Sb": 14.0, "Se": 59.0, "Sn": 5.0}, "method": "One cell of this glass, which learned potentials quenched from the melt and DFT then relaxed. One cell's values scatter about the glass's. The melts were cooled under a load, which was chosen to bring six trial glasses near their measured densities. So fast a quench leaves more disorder than a real glass has, and the composition may really crystallise or unmix. VASP then calculated the cells in r²SCAN+rVV10 at one k-point, without spin. A cell counts as relaxed if no force is over 0.15 eV/Å. A learned potential proposes how the ions follow a strain or a field, and directions in which it slides are pinned. That can leave one cell's modulus a fifth too high. The moduli are Voigt's averages, an upper bound. Neighbours are counted within 0.4 Å of the sum of their covalent radii but not across four-membered rings, and their means are over the atoms. The mean bond length averages each kind of bond's median. The formation energy is from the elements' crystals and molecules, whose runs had their own cutoff and k-meshes, with no correction. The electrons' responses are plain r²SCAN's. The spectrum is of independent electrons on a finer mesh, with the empty bands raised by HSE06's shift. Tauc's line is fitted where α is 100,000 to 400,000 per cm. The index is at 1550 nm, from that spectrum alone. The index leaves out the defects' absorption, below the Tauc gap or under 0.25 eV in r²SCAN. A nearly gapless cell's index can be a fifth from the others'.", "check_against_measurements": {"summary": "Against measurements on chalcogenide films and glasses, this method's mean error, and its root-mean-square error in a change, were: density 3% low and 4% (32 cases, and 1 with no value); Young's modulus 14% low and 20% (32 cases); index 7% high and 11% (18 cases); dielectric constant κ 4% high and 24% (8 cases, and 2 with no value); Tauc gap 22% low and 29% (27 cases). Over amorphous materials of all sorts, they were 1% high and 2% for 50 bond lengths, and 1% high and 13% for 53 coordination numbers. Between like materials the Tauc gap did no better than predicting no change. There were too few cases to judge dielectric constant κ. No formation energy or thermal conductivity was compared.", "properties": {"density": {"bar": "met", "least_change_taken_as_resolved": "10%"}, "Young's modulus": {"bar": "missed, with an error in a change of 20%, against a bar of 13% and 44% for predicting no change", "least_change_taken_as_resolved": "22%"}, "refractive index": {"bar": "missed, with an error in a change of 11%, against a bar of 3.5% and 22% for predicting no change", "least_change_taken_as_resolved": "13%"}, "mean bond length": {"bar": "missed, with an error in a change of 2.7% among films, against a bar of 2% and 22% for predicting no change", "least_change_taken_as_resolved": "4%"}, "mean coordination number": {"bar": "missed, with an error in a change of 13% (15% among films), against a bar of 10% and 69% for predicting no change", "least_change_taken_as_resolved": "17%"}}, "failed": {"Tauc gap, between like materials": "an error in a change of 29%, against a bar of 9% and 24% for predicting no change"}}, "atoms_in_the_cell": {"Ge": 22, "Sb": 14, "Se": 59, "Sn": 5}, "density_g_per_cm3": 4.723, "youngs_modulus_gpa": 19.498, "mean_coordination": 2.72, "mean_bond_length_angstrom": 2.524, "formation_energy_ev_per_atom": -0.208, "bulk_modulus_gpa": 16.065, "shear_modulus_gpa": 7.513, "failures": [], "structure_from_the_learned_potential": {"cubic_cell_side_angstrom": 14.354, "positions_angstrom": {"Ge": [[13.091, 12.495, 9.152], [6.601, 7.933, 9.055], [11.411, 10.616, 11.486], [11.02, 0.299, 0.894], [5.197, 12.894, 7.571], [7.836, 0.611, 5.925], [9.505, 10.403, 0.431], [7.759, 0.959, 9.356], [14.12, 7.87, 3.971], [1.587, 2.851, 1.908], [11.406, 14.207, 11.748], [7.153, 7.041, 5.701], [3.981, 0.21, 6.178], [3.948, 0.647, 10.182], [4.924, 9.251, 11.779], [9.473, 4.335, 0.57], [2.441, 10.013, 14.342], [6.82, 4.259, 9.571], [12.721, 6.608, 7.177], [6.481, 10.436, 4.891], [8.706, 12.177, 3.582], [8.01, 1.514, 12.471]], "Sb": [[6.242, 9.782, 0.71], [4.299, 1.057, 2.199], [12.54, 3.559, 8.318], [12.837, 5.776, 0.012], [2.958, 6.241, 11.88], [11.511, 4.226, 4.472], [4.298, 6.908, 8.051], [13.408, 7.401, 11.096], [7.529, 4.095, 3.732], [11.325, 1.906, 6.246], [0.94, 10.882, 2.915], [13.326, 2.836, 2.609], [5.492, 2.865, 0.137], [2.53, 2.316, 7.103]], "Se": [[2.057, 4.104, 14.318], [1.498, 7.867, 13.784], [8.923, 6.171, 4.393], [1.853, 0.602, 1.087], [3.074, 8.446, 10.463], [0.872, 11.69, 0.257], [13.679, 11.118, 11.03], [1.38, 8.971, 5.221], [9.745, 3.009, 2.76], [3.289, 3.063, 3.555], [7.053, 14.058, 11.34], [2.821, 13.186, 4.567], [4.288, 12.654, 9.733], [5.729, 8.298, 4.23], [7.754, 11.249, 13.49], [10.28, 1.936, 11.874], [5.726, 7.729, 13.4], [7.611, 6.445, 10.569], [5.81, 5.292, 6.465], [7.627, 13.3, 7.694], [10.653, 8.791, 10.219], [12.759, 0.379, 2.707], [13.14, 12.113, 4.525], [11.33, 11.814, 7.866], [11.531, 9.692, 13.719], [8.792, 2.646, 6.634], [10.752, 6.361, 1.365], [8.822, 10.571, 5.313], [6.35, 12.062, 3.127], [5.444, 1.798, 8.755], [1.811, 1.386, 9.416], [3.224, 9.463, 2.167], [8.461, 8.774, 1.736], [12.539, 3.167, 0.177], [0.508, 5.867, 2.967], [11.583, 5.608, 11.926], [0.249, 1.578, 5.929], [13.424, 9.238, 2.197], [4.256, 4.898, 9.663], [0.855, 12.2, 8.017], [4.06, 11.125, 12.958], [14.001, 4.746, 6.436], [7.494, 1.209, 0.407], [12.02, 7.783, 5.222], [5.758, 1.322, 5.001], [7.165, 3.674, 12.012], [9.897, 12.424, 11.283], [0.703, 5.296, 11.042], [10.45, 12.041, 1.94], [9.355, 14.315, 4.265], [6.528, 10.012, 10.218], [8.261, 8.285, 7.371], [12.674, 13.771, 13.675], [10.864, 5.583, 8.189], [12.889, 0.362, 9.952], [14.063, 7.948, 8.574], [6.924, 5.011, 1.353], [4.978, 10.688, 6.702], [3.899, 0.857, 12.533]], "Sn": [[0.56, 13.409, 5.751], [2.801, 6.694, 1.578], [1.357, 1.772, 12.906], [9.583, 7.551, 12.393], [13.343, 10.228, 6.622]]}}, "structure_relaxed_by_dft": {"cubic_cell_side_angstrom": 14.435, "positions_angstrom": {"Ge": [[13.14, 12.407, 9.226], [6.59, 7.931, 9.117], [11.418, 10.61, 11.616], [11.462, 1.341, 0.546], [5.209, 12.849, 7.614], [7.911, 0.449, 5.962], [9.459, 10.379, 0.485], [7.789, 0.898, 9.371], [14.209, 8.048, 4.015], [1.866, 3.545, 1.88], [11.513, 14.266, 11.752], [6.997, 7.014, 5.694], [4.06, 0.109, 6.225], [3.964, 0.553, 10.221], [4.828, 9.315, 11.748], [9.468, 4.059, 0.604], [2.404, 10.212, 14.408], [6.854, 4.23, 9.678], [12.726, 6.657, 7.248], [6.369, 10.422, 4.859], [8.652, 12.147, 3.542], [8.176, 1.483, 12.531]], "Sb": [[6.193, 9.703, 0.632], [4.304, 1.135, 2.198], [12.526, 3.508, 8.319], [12.862, 5.885, 0.102], [2.896, 6.365, 12.016], [11.543, 4.214, 4.357], [4.227, 6.897, 8.239], [13.417, 7.445, 11.223], [7.453, 4.031, 3.746], [11.344, 1.948, 6.173], [0.843, 11.115, 2.899], [13.702, 2.754, 3.05], [5.677, 2.722, 0.063], [2.66, 2.244, 7.167]], "Se": [[3.218, 4.363, 14.164], [1.48, 8.04, 13.873], [8.779, 6.145, 4.416], [1.903, 1.129, 1.039], [2.984, 8.613, 10.41], [0.842, 11.896, 0.22], [13.7, 11.129, 11.193], [1.408, 9.227, 5.192], [9.706, 2.891, 2.909], [3.638, 3.21, 3.599], [7.16, 14.126, 11.398], [2.805, 13.285, 4.598], [4.323, 12.647, 9.791], [5.552, 8.28, 4.235], [7.724, 11.156, 13.53], [10.384, 1.919, 11.723], [5.594, 7.707, 13.326], [7.803, 6.43, 10.453], [5.7, 5.285, 6.567], [7.629, 13.252, 7.761], [10.602, 8.793, 10.365], [12.652, 0.465, 2.558], [13.157, 12.332, 4.669], [11.353, 11.673, 7.996], [11.487, 9.615, 13.837], [8.818, 2.549, 6.654], [10.711, 6.164, 1.419], [8.715, 10.503, 5.256], [6.28, 12.064, 3.102], [5.45, 1.765, 8.83], [1.839, 1.27, 9.43], [3.152, 9.719, 2.19], [8.388, 8.653, 1.663], [13.359, 3.309, 0.422], [0.499, 6.038, 3.015], [11.617, 5.649, 12.125], [0.301, 1.545, 6.136], [13.467, 9.401, 2.224], [4.262, 4.897, 9.858], [0.855, 12.11, 8.106], [4.097, 11.211, 13.007], [14.053, 4.783, 6.587], [7.84, 1.068, 0.394], [12.083, 7.852, 5.272], [5.853, 1.17, 5.032], [7.407, 3.702, 12.101], [9.957, 12.47, 11.454], [0.615, 5.361, 11.231], [10.305, 12.113, 1.848], [9.486, 14.195, 4.374], [6.543, 10.022, 10.26], [8.12, 8.319, 7.322], [12.731, 14.078, 13.741], [10.895, 5.589, 8.275], [12.946, 0.232, 9.883], [13.935, 8.11, 8.665], [6.976, 4.851, 1.262], [4.894, 10.672, 6.707], [3.964, 0.717, 12.558]], "Sn": [[0.591, 13.449, 5.901], [2.795, 6.942, 1.641], [1.788, 2.288, 12.942], [9.574, 7.569, 12.583], [13.401, 10.272, 6.633]]}}, "run_times": ["melt and quench on a learned NEP in LAMMPS, and an anneal on PET-MAD-S 1.6, 6 runs (100 atoms): 1,146 to 1,485 s each on 4 vCPUs (AMD EPYC).", "r²SCAN+rVV10 relaxation in VASP, 6 runs (100 atoms): 583 to 2,507 s each on 16 vCPUs (AMD EPYC, Intel Xeon).", "r²SCAN response to a field in VASP, 4 runs (100 atoms): 938 to 5,186 s each on 16 vCPUs (AMD EPYC, Intel Xeon).", "r²SCAN+rVV10 force constants in VASP, 3 runs (100 atoms): 486 to 627 s each on 16 vCPUs (AMD EPYC, Intel Xeon).", "r²SCAN+rVV10 elastic constants in VASP, 6 runs (100 atoms): 813 to 1,473 s each on 16 vCPUs (AMD EPYC, Intel Xeon).", "HSE06 levels in VASP, 4 runs (100 atoms): 172 to 303 s each on 16 vCPUs (AMD EPYC).", "r²SCAN optical spectrum in VASP, 4 runs (100 atoms): 363 to 506 s each on 16 vCPUs (AMD EPYC, Intel Xeon).", "r²SCAN+rVV10 force constants in VASP, with no result: 287 s on 16 vCPUs (AMD EPYC)."]}